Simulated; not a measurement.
{"formula": "Gd3ZnAlS7", "space_group": "P6_3", "property": "orbital make-up of the electronic states", "method": {"name": "r²SCAN, with Löwdin's projections of the states", "program": "our DFT code", "known_error": "In our tests on 61 crystals, our DFT code and VASP agreed within 0.05 eV on a centre and 1 point on a share nine times in ten, but another choice of orbitals often changes a share by 10 to 60% of itself, and typically moves a centre by 0.1 eV, or by 0.3 for an early metal's d and 0.7 for a metal's p."}, "notes": ["Our DFT code projects the states on free atoms' orbitals, made orthogonal by Löwdin's method, and our own script averages over energy, so counts and shares are approximate.", "A shell's centre is the mean energy of the middle 80% of its filled states, over all its element's atoms, and its marks are the means around their 10% and 90% points. Its count includes its share of the bonds, so a formally empty shell has one too.", "In our tests against measurement (in arXiv:1505.05245 and arXiv:2007.11150), r²SCAN put the d states of Zn and Cd 1.6 to 3.2 eV too high.", "r²SCAN puts Gd's filled 4f states about 3 eV too high, and its empty ones too low.", "Energies are from the valence-band top, and states are counted down to −12 eV, or −17 for Gd 5d, Zn 3d, Al 3p and S 3p. A shell may have gaps between its marks, so its centre is a mean and needn't be a level. Weight in a distant band can pull a mark far out, and the centre too.", "The shares of the highest filled and the lowest empty state are means over any states that are degenerate with them. Those within 0.3 eV can differ, since a flatter band nearby can outweigh that state.", "The rest of the states lies in shells that aren't named, such as most elements' outer s, or in no orbital, as between the atoms. Most metals' empty p shells aren't projected on, so their neighbours' counts and shares take in part of that weight.", "The d shell of Gd is wide enough to take in part of the neighbours' states, so its weight in the filled states can be too high.", "These states are calculated without spin–orbit coupling, which would split Gd 4f.", "The remaining notes are on the crystal's structure and ground state.", "The gap in r²SCAN is typically 20 to 30% too narrow, by our tests.", "r²SCAN can choose the wrong magnetic order, or give one to a crystal that really has none."], "caution": "The crystal's structure or ground state is in some doubt; see the notes after the results.", "structure": {"cell": {"a": 9.785, "c": 6.21}, "sites": [["Gd", "6c", 0.1524, 0.3792, 0], ["Zn", "2a", 0, 0, 0.1602], ["Al", "2b", "1/3", "2/3", 0.4224], ["S", "2b", "1/3", "2/3", 0.7843], ["S", "6c", 0.0948, 0.572, 0.2686], ["S", "6c", 0.1099, 0.2561, 0.5795]], "relaxed_in": "r²SCAN", "starting_structure": "a calculated one from the Materials Project"}, "values": {"filled_shells": {"Gd 5d": {"electrons_per_atom": 1.7, "centre_eV": null, "lower_mark_eV": null, "upper_mark_eV": -1.0}, "Gd 4f": {"electrons_per_atom": 7.1, "centre_eV": -4.43, "lower_mark_eV": -4.5, "upper_mark_eV": -4.4}, "Zn 3d": {"electrons_per_atom": 10.0, "centre_eV": -6.64, "lower_mark_eV": -6.8, "upper_mark_eV": -6.1}, "Al 3p": {"electrons_per_atom": 1.6, "centre_eV": null, "lower_mark_eV": null, "upper_mark_eV": -1.6}, "S 3p": {"electrons_per_atom": 4.8, "centre_eV": -2.04, "lower_mark_eV": -4.1, "upper_mark_eV": -0.7}}, "shares_within_0.3_eV_of_the_valence_band_top_percent": {"S 3p": 91, "Gd 5d": 3, "Gd 4f": 2, "Zn 3d": 1, "the rest": 3}, "shares_within_0.3_eV_of_the_conduction_band_bottom_percent": {"Gd 4f": 95, "Gd 5d": 2, "S 3p": 1, "the rest": 2}, "shares_of_the_highest_filled_state_percent": {"S 3p": 93, "Gd 4f": 2, "Zn 3d": 1, "Gd 5d": 1, "the rest": 3}, "shares_of_the_lowest_empty_state_percent": {"Gd 4f": 62, "Gd 5d": 12, "S 3p": 3, "the rest": 23}}, "ground_state": {"method": "r²SCAN", "program": "our DFT code", "energy_above_hull_meV_per_atom": 41, "magnetic_order": "antiferromagnetic", "kind_of_order_is_decided_in_this_method": false}, "notes_on_the_results": {"notes": ["Part of Gd 5d lies far down, among the s bands, which pull its lower mark down to −11.9 eV, and can pull its centre too, which comes out at −3.42 eV, so neither is given as a value.", "Part of Al 3p lies far down, among the s bands, which pull its lower mark down to −12.0 eV, and can pull its centre too, which comes out at −6.42 eV, so neither is given as a value.", "The remaining notes are on the crystal's structure and ground state.", "The crystal's relaxation moved far from the starting structure.", "The magnetic order is undecided, since the lowest states are too close to rank with confidence."]}, "run_times": {"this_property": ["Our DFT code, r²SCAN single point with density of states (24 atoms, 36 k-points, 441-point k-mesh for the density of states, spin-polarised): 14 min on 16 vCPUs (AMD EPYC)."]}}